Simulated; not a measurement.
{"formula": "Hg3PuTe2F6", "space_group": "C2/m", "property": "effective masses", "method": {"name": "r²SCAN+rVV10 without spin–orbit coupling or phonons, as the bare bands' conductivity masses, averaged over each edge's carriers at 300 K", "program": "The DFT code and BoltzTraP2 26.3.1", "known_error": "We have no test on magnets or on bands as narrow as its electrons', whose masses depend strongly on the functional, and whose real carriers often hop as small polarons."}, "notes": ["A carrier's mass is the harmonic mean over directions.", "The distance to the next band is the least at one k-point, among the states within 0.1 eV of the edge.", "A density-of-states mass is that of one band with both spins which would hold as many carriers.", "The moments are held in their order, which a real crystal may have lost at 300 K. Another order, even of nearly the same energy, can halve or double a heavy mass.", "Values are capped at 50 mₑ. A heavier mass is only rough, and the interpolation's noise can make it far too light.", "In reality an actinide's 5f bands are much changed by spin–orbit coupling and by correlation, which are left out, so the figures for any edge that is made of them are only a rough guide.", "Coordinates of k are in the reciprocal axes of the conventional cell.", "The remaining notes are on the crystal's structure and ground state.", "A partly filled 5f shell has several states in r²SCAN, and a calculation can end in one that is up to 0.1 eV per atom above the lowest, with another gap and another ranking of the magnetic orders.", "r²SCAN puts the filled 5f levels of plutonium too high and the empty ones too low, so the real gap may be much wider than r²SCAN's, as it was by 1.5 to 2 eV in our tests of three dioxides.", "The ground state leaves out spin–orbit coupling, which may narrow its gap.", "r²SCAN+rVV10 can choose the wrong magnetic order, or give one to a crystal that really has none."], "caution": "The crystal's structure or ground state is in some doubt; see the notes after the results.", "values": {"electron_mass_mₑ": "over 50", "electron_masses_by_direction_mₑ": {"along c": 28, "along b": "over 50", "normal to the bc plane": "over 50"}, "electron_density_of_states_mass_mₑ": 15, "effective_density_of_conduction_states_at_300_K_per_cm3": 1.4e+21, "conduction_bottom_at": "zone-boundary point k = (0.5, 0.5, −0.5)", "distance_to_the_next_conduction_band_of_its_spin_eV": 0.16, "distance_to_the_conduction_bottom_of_the_other_spin_eV": 0.72, "hole_mass_mₑ": 0.89, "hole_masses_by_direction_mₑ": {"at 5° from c": 0.37, "along b": 2.1, "at 5° from the normal to the bc plane": 5.8}, "hole_density_of_states_mass_mₑ": 2.0, "effective_density_of_valence_states_at_300_K_per_cm3": 6.9e+19, "valence_top_at": "near k = (0, 0.67, 0)", "distance_to_the_next_valence_band_of_its_spin_eV": 0.03, "distance_to_the_valence_top_of_the_other_spin_eV": 0.05}, "structure": {"cell": {"a": 15.466, "b": 8.37, "c": 4.104, "beta": 118.96}, "sites": [["Hg", "2a", 0, 0, 0], ["Hg", "4f", 0.25, 0.25, 0.5], ["Pu", "2d", 0, 0.5, 0.5], ["Te", "4i", 0.177, 0, 0.0413], ["F", "4i", 0.4095, 0, 0.8524], ["F", "8j", 0.0964, 0.2914, 0.6353]], "relaxed_in": "r²SCAN+rVV10", "starting_structure": "a calculated one from the Alexandria database"}, "ground_state": {"method": "r²SCAN+rVV10", "program": "dft", "energy_above_hull_meV_per_atom": 0, "magnetic_order": "ferromagnetic", "kind_of_order_is_decided_in_this_method": false}, "notes_on_the_results": {"notes": ["Electrons, whose edge lies at the zone-boundary point k = (0.5, 0.5, −0.5): 28.4 mₑ along c, 180 along b and 280 normal to the bc plane, with a harmonic mean of 68. Their density-of-states mass, that of one band with both spins which would hold as many carriers as all their valleys do, is 14.5 mₑ. At the edge's own wavevector, the next band of its spin lies 0.21 eV higher. Among the states within 0.1 eV of the edge, that vertical distance falls to about 0.16 eV. The other spin's edge lies about 0.72 eV higher.", "The remaining notes are on the crystal's structure and ground state.", "The crystal's relaxation moved far from the starting structure.", "The crystal's strongest bonds, judged by their lengths, formed layers before its relaxation, and now form a three-dimensional network.", "The ground state's moments on plutonium are the spins alone, without the orbital moments that spin–orbit coupling brings. The real moments on plutonium, and their order, may be quite different, or they may vanish.", "The magnetic order is undecided, since the lowest states are too close to rank with confidence.", "The magnetic order is in doubt, since the runs that ranked the orders may have filled the orbitals differently."]}, "run_times": {"this_property": ["r²SCAN+rVV10 single point with band energies, 7 runs (12 atoms, 168 k-points, spin-polarised): from 62 s (bands at 64 k-points) to 2.5 min (bands at 217 k-points) on 16 vCPUs (Intel Xeon), summing to 12 min.", "BoltzTraP2, band interpolation and Boltzmann transport (12 atoms, 8 bands, 694 irreducible k-points): 43 s on 4 vCPUs (AMD EPYC).", "Together these used 3.3 vCPU-hours."]}}